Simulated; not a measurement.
{"formula": "C11H11Br2NO5", "space_group": "P-1", "property": "refractive index and optical absorption", "method": {"name": "r²SCAN+rVV10 by independent particles, moved to HSE06's gap, without excitons, local fields, phonons or spin–orbit coupling", "program": "dft", "known_error": "In our tests on three crystals of molecules or rare-gas atoms the refractive index was 6 to 9% too high, partly because their relaxed cells are denser than the measured ones."}, "notes": ["Local fields, which are strong in a molecule or a molecular ion, would lower the index most along its bonds, and can halve the birefringence, though they hardly changed a carbonate's.", "The onsets rest on HSE06's gap, which is too narrow in such crystals, and leave out excitons, which lower a real edge and so take back much of that error, or reverse it. In our two tests, that gap lay 0.3 and 0.4 eV above the measured edge of absorption.", "Coordinates of k are in the reciprocal axes of the conventional cell.", "The remaining notes are on the crystal's structure and ground state.", "In a crystal of molecules, the gap in r²SCAN+rVV10 was typically 35 to 45% narrower than by G₀W₀ in our tests."], "structure": {"cell": {"a": 6.376, "b": 10.411, "c": 10.999, "alpha": 64.72, "beta": 78.6, "gamma": 79.47}, "sites": [["C", "2i", -0.0189, 0.0126, 0.3223], ["C", "2i", 0.0911, 0.1972, 0.6833], ["C", "2i", 0.0885, 0.6913, 0.3631], ["C", "2i", 0.0937, 0.6261, 0.1748], ["C", "2i", 0.1464, 0.3178, 0.8264], ["C", "2i", 0.1717, 0.6025, 0.3029], ["C", "2i", 0.1988, 0.2009, 0.7752], ["C", "2i", 0.2377, 0.7146, 0.0467], ["C", "2i", 0.2769, 0.6218, 0.9708], ["C", "2i", 0.3906, 0.6524, 0.8326], ["C", "2i", 0.4158, 0.1792, 0.3542], ["H", "2i", 0.0232, 0.9255, 0.7865], ["H", "2i", 0.0831, 0.9199, 0.6228], ["H", "2i", 0.147, 0.9697, 0.3406], ["H", "2i", 0.1569, 0.8201, 0.9915], ["H", "2i", 0.2144, 0.3528, 0.9743], ["H", "2i", 0.2365, 0.4074, 0.7549], ["H", "2i", 0.3071, 0.5225, 0.3351], ["H", "2i", 0.2593, 0.2429, 0.3492], ["H", "2i", 0.3899, 0.729, 0.0688], ["H", "2i", 0.3996, 0.0668, 0.3874], ["H", "2i", 0.5029, 0.1944, 0.4219], ["O", "2i", 0.1105, 0.4862, 0.1644], ["O", "2i", 0.1538, 0.1009, 0.6263], ["O", "2i", 0.2048, 0.2694, 0.9569], ["O", "2i", 0.4128, 0.5725, 0.7754], ["O", "2i", 0.4644, 0.7791, 0.7801], ["N", "2i", 0.2097, 0.4986, 0.0389], ["Br", "2i", 0.2016, 0.6723, 0.5178], ["Br", "2i", 0.4447, 0.0728, 0.8282]], "relaxed_in": "r²SCAN+rVV10", "starting_structure": "a measured one from the Crystallography Open Database"}, "values": {"refractive_index_at_long_wavelengths": 1.74, "electronic_permittivity": 3.03, "refractive_index_at_589_nm": 1.78, "refractive_index_at_589_nm_by_polarisation": {"at 44° from a": 1.72, "at 51° from a": 1.79, "at 6° from c": 1.84}, "birefringence_at_long_wavelengths": 0.117, "birefringence_at_589_nm": 0.122, "abbe_number": 20, "onset_of_direct_absorption_at_1_per_μm_eV": 3.12, "onset_above_band_gap_eV": 0.1, "onset_of_direct_absorption_at_10_per_μm_eV": 3.84, "direct_absorption_at_589_nm_per_μm": 0, "efficiency_of_an_ideal_solar_cell_0.5_μm_thick_by_direct_absorption_percent": 2.0}, "ground_state": {"method": "r²SCAN+rVV10", "program": "dft", "energy_above_hull_meV_per_atom": 393, "magnetic_order": "none"}, "notes_on_the_results": {"notes": ["Every transition is moved up by 0.89 eV, which makes the least direct gap 3.10 eV, as in HSE06. The band gap in HSE06 is 3.01 eV, and without phonons nothing is absorbed between the two.", "The transition across r²SCAN+rVV10's least direct gap, at the zone-boundary point k = (0.5, 0, 0), is forbidden or nearly so: its Kane energy 2|p|²/m is under 0.01 eV. The first transition at that point whose mean Kane energy is 1 eV or more lies 2.33 eV higher.", "Some polarisation reaches 1 per μm at 3.10 eV, and each has done so by 3.88 eV. But they don't all reach it at once until 4.81 eV.", "Up to 10 eV, the mean ε₂, smoothed by 0.1 eV, has 5 peaks, of which the lowest in energy and the most prominent are 1.4 at 4.1 eV, 1.2 at 4.7 eV, 1.5 at 5.3 eV and 1.3 at 6.8 eV.", "Sunlight (AM1.5G) offers 1.8 mA/cm² above the band gap of 3.01 eV, of which a film 500 nm thick on a mirror, with no reflection at its front, absorbs 0.8 by direct transitions. With only the radiative loss of a perfect absorber with that gap, a film's efficiency would be 2.0%.", "The remaining notes are on the crystal's structure and ground state.", "Its volume ends 6% smaller than in the measured structure from which it began. The calculation leaves out thermal and zero-point expansion."]}, "run_times": {"this_property": ["HSE06 single point with band energies (60 atoms, 18 k-points, bands at 6 k-points): 48 s on 32 vCPUs (Intel Xeon).", "r²SCAN+rVV10 single point with independent-particle optics (60 atoms, 36 k-points, 18-point k-mesh for the optics, 255 bands, k·p interpolation between the k-points): 54 s on 16 vCPUs (Intel Xeon).", "r²SCAN+rVV10 single point with independent-particle optics (60 atoms, 36 k-points, 1 k-point for the optics, 79 empty bands): 39 s on 16 vCPUs (Intel Xeon).", "Together these used 50 vCPU-minutes."]}}